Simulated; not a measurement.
{"formula": "La3MnGa5O14", "space_group": "P321", "property": "refractive index and optical absorption", "method": {"name": "r²SCAN+U by independent particles, moved to HSE06's gap, without excitons, local fields, phonons or spin–orbit coupling", "program": "dft", "known_error": "We have no test on magnets, and in our tests on 54 other crystals with direct gaps over 1.2 eV, it missed the refractive index measured below the gap by 3% on average."}, "notes": ["In a magnet one shift for all transitions is crude, and those within an ion's own shell, which colour many such crystals, are missing. r²SCAN+U misplaces the f levels of La, so the transitions from or to them are unreliable.", "The onsets share the error of HSE06's gap. In our tests on 44 magnetic insulators of 3d metals, HSE06 missed the measured gap, mostly an edge of absorption, by 0.7 eV on average, and was usually too wide.", "The remaining notes are on the crystal's structure and ground state.", "In our tests on oxides, the gap in r²SCAN with a U missed measured ones by 0.5 eV on average, and was about as often too wide as too narrow.", "r²SCAN+U can choose the wrong magnetic order, or give one to a crystal that really has none."], "structure": {"cell": {"a": 8.22, "c": 5.08}, "sites": [["La", "3e", 0.4203, 0, 0], ["Mn", "1a", 0, 0, 0], ["Ga", "2d", "1/3", "2/3", 0.4688], ["Ga", "3f", 0.7631, 0, 0.5], ["O", "2d", "1/3", "2/3", 0.8233], ["O", "6g", 0.0773, 0.2122, 0.7702], ["O", "6g", 0.1487, 0.6942, 0.3055]], "relaxed_in": "r²SCAN+U (U = 1.7 eV on Mn)", "starting_structure": "a guess, made by putting other elements into another crystal's structure, and relaxing or resizing it with learned potentials"}, "values": {"refractive_index_at_long_wavelengths": 1.96, "electronic_permittivity": 3.82, "refractive_index_at_589_nm": 2.0, "refractive_index_at_589_nm_by_polarisation": {"across c": 1.98, "along c": 2.03}, "birefringence_at_long_wavelengths": 0.037, "birefringence_at_589_nm": 0.043, "abbe_number": 30, "onset_of_direct_absorption_at_1_per_μm_eV": 4.23, "onset_above_band_gap_eV": 0.04, "onset_of_direct_absorption_at_10_per_μm_eV": 4.23, "direct_absorption_at_589_nm_per_μm": 0, "efficiency_of_an_ideal_solar_cell_0.5_μm_thick_by_direct_absorption_percent": 0.0}, "ground_state": {"method": "r²SCAN+U", "program": "dft", "energy_above_hull_meV_per_atom": 0, "magnetic_order": "antiferromagnetic"}, "notes_on_the_results": {"notes": ["Every transition is moved up by 1.24 eV, which makes the least direct gap 4.23 eV, as in HSE06. The band gap in HSE06 is 4.19 eV, and without phonons nothing is absorbed between the two.", "The transition across r²SCAN+U's least direct gap is weak: its Kane energy 2|p|²/m is 0.09 eV, as a mean over polarisations (0.06 across c and 0.14 along c). Several states lie at each end, and the Kane energy is summed over those at one end. The first transition at that point whose mean Kane energy is 1 eV or more lies 1.81 eV higher. But absorption is strong just above that gap, so the transition across the least direct gap doesn't describe the edge.", "Up to 11 eV, the mean ε₂, smoothed, has peaks of 2.1 at 5.8 eV and 4.1 at 9.0 eV."]}, "run_times": {"this_property": ["HSE06 single point with band energies (46 atoms, 18 k-points, bands at 2 k-points, spin-polarised): 88 s on 32 vCPUs (AMD EPYC).", "r²SCAN+U single point with independent-particle optics, 2 runs (46 atoms, 100 k-points, spin-polarised): 2.9 min (1 k-point for the optics, 152 empty bands) and 90 min (213 empty bands) on 16 vCPUs (AMD EPYC).", "Together these used 26 vCPU-hours."]}}